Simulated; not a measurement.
{"formula": "NaAuUSe3", "space_group": "Cmcm", "property": "electric field gradients and quadrupole couplings", "method": {"name": "r²SCAN+rVV10", "program": "dft", "known_error": "These runs use the DFT code's usual PAW data, as the ground state did."}, "notes": ["The gradients are for atoms at rest. Vzz is the tensor's principal value of largest size. A coupling is the size of eQVzz/h, for the isotope's tabulated quadrupole moment Q (Stone, IAEA, INDC(NDS)-0833, 2021). A site's number counts its element's sites in the structure's order.", "Spin–orbit coupling is left out, which can move the gradients at and beside Au and U. In our tests it moved some heavy elements' by next to nothing, and Bi's in Bi₂Se₃ by over half.", "The gradients are those of the magnetic state, whose order, uneven filling of the orbitals or slight distortion can give a site a gradient or an asymmetry that the structure's symmetry forbids. Where it makes a site's atoms differ, the largest is given. An NQR line leaves out the hyperfine field of that order, which would split it.", "The remaining notes are on the crystal's structure and ground state.", "A partly filled 5f shell has several states in r²SCAN, and a calculation can end in one that is up to 0.1 eV per atom above the lowest, with another gap and another ranking of the magnetic orders.", "The ground state's moments on uranium are the spins alone, without the orbital moments that spin–orbit coupling brings. The real moments on uranium, and their order, may be quite different, or they may vanish.", "r²SCAN puts the filled 5f levels of uranium too high and the empty ones too low, so the real gap may be much wider than r²SCAN's.", "With spin–orbit coupling a gap in r²SCAN+rVV10 is usually too narrow, so it needn't be nearer the real one than the gap without.", "r²SCAN+rVV10 can choose the wrong magnetic order, or give one to a crystal that really has none."], "caution": "Some of these results are doubtful; see the notes after them.", "structure": {"cell": {"a": 4.083, "b": 13.608, "c": 10.685}, "sites": [["Na", "4c", 0, 0.2386, 0.25], ["Au", "4c", 0, 0.5345, 0.25], ["U", "4a", 0, 0, 0], ["Se", "4c", 0, 0.9111, 0.25], ["Se", "8f", 0, 0.3578, 0.5544]], "relaxed_in": "r²SCAN+rVV10", "starting_structure": "a calculated one from the Open Quantum Materials Database"}, "values": {"sites": {"Na": {"Vzz_1e21_V_per_m2": -0.188, "asymmetry": 0.85, "isotope": "23Na", "quadrupole_coupling_size_MHz": 0.472, "highest_NQR_line_MHz": 0.263}, "Au": {"Vzz_1e21_V_per_m2": -9.13, "asymmetry": 0.36, "Vzz_axis": "along c", "isotope": "197Au", "quadrupole_coupling_size_MHz": 121, "highest_NQR_line_MHz": 61.7}, "U": {"Vzz_1e21_V_per_m2": null}, "Se1": {"Vzz_1e21_V_per_m2": -14.7, "asymmetry": 0.68}, "Se2": {"Vzz_1e21_V_per_m2": 21.0, "asymmetry": 0.08}}}, "ground_state": {"method": "r²SCAN+rVV10", "program": "dft", "energy_above_hull_meV_per_atom": null, "magnetic_order": "antiferromagnetic", "kind_of_order_is_decided_in_this_method": false}, "notes_on_the_results": {"notes": ["In 10²¹ V/m², Vzz comes out as +23.3 (asymmetry 0.34) at U. That isn't given as a value, since the f shell may be partly filled, and this calculation can't be relied on for which of its orbitals are filled.", "By Löwdin's projections in the DFT code, Au's d orbitals hold 9.66 electrons, and dxy + dx²−y² − (dxz + dyz)/2 − dz² is +0.06, with z along the axis of Vzz. These counts move charge from anions to cations, so they compare only between sites with like neighbours, and to about 0.03 electron. A positive imbalance makes Vzz more positive, but uneven p orbitals, which aren't counted, often outweigh it.", "The gradient at Au is less sure than the known error says. Those of linear gold(I) were 11 to 38% too small, and those of square-planar gold(III) up to 1.9 mm/s off, most of all where the measured one is near zero.", "Where the asymmetry is near 1, Vzz's sign and axis say little.", "The remaining notes are on the crystal's structure and ground state.", "The magnetic order is undecided, since the lowest states are too close to rank with confidence.", "The gap depends on the order: in r²SCAN+rVV10 and on the same k-points, another state, with a net moment of 2.0 μB per formula unit, has a gap that is 0.06 eV narrower.", "We don't give the energy above the hull, which is in doubt."]}, "run_times": {"this_property": ["r²SCAN+rVV10 single point with electric field gradients (24 atoms, 72 k-points, spin-polarised): 2.1 min on 16 vCPUs (Intel Xeon).", "r²SCAN+rVV10 single point (24 atoms, 72 k-points, spin-polarised): 98 s on 16 vCPUs (AMD EPYC).", "Together these used 60 vCPU-minutes."]}}